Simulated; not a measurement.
{"formula": "Sr2Ti3O8", "space_group": "C2/m", "property": "band gap", "method": {"name": "HSE06, without phonons or spin–orbit coupling, but for the values that name the coupling", "program": "dft"}, "notes": ["Coordinates of k are in the reciprocal axes of the conventional cell."], "values": {"band_gap_eV": 4.49, "gap_type": "indirect", "valence_top_at": "zone-boundary point k = (0.5, 0.5, −0.5)", "conduction_bottom_at": "Γ", "least_direct_gap_eV": 4.67, "least_direct_gap_at": "Γ", "band_gap_with_spin_orbit_eV": 4.49}, "structure": {"cell": {"a": 11.724, "b": 6.137, "c": 5.12, "beta": 110.07}, "sites": [["Sr", "4i", 0.2758, 0, 0.832], ["Ti", "2a", 0, 0, 0], ["Ti", "4h", 0, 0.2652, 0.5], ["O", "4i", 0.0947, 0, 0.3994], ["O", "4i", 0.3988, 0, 0.5316], ["O", "8j", 0.0961, 0.2176, 0.8861]], "relaxed_in": "r²SCAN", "starting_structure": "a calculated one, made by putting other elements into a structure from the Materials Project or the Crystallography Open Database and relaxing it with the learned potential PET-OMat"}, "ground_state": {"method": "r²SCAN", "program": "dft", "energy_above_hull_meV_per_atom": 46, "band_gap_eV": 3.25, "magnetic_order": "none"}, "notes_on_the_results": {"notes": ["Spin–orbit coupling doesn't change the gap in r²SCAN on this structure, and so is taken not to change HSE06's."], "on_the_method": {"known_error": "In our tests on 35 oxides of early transition metals to which it gave over 4 eV, HSE06's gap was always wider than the measured one, mostly an edge of absorption, by 1.0 eV on average."}}, "run_times": {"this_property": ["HSE06 single point with band energies (13 atoms, 30 k-points, bands at 12 k-points): 13 s on 16 vCPUs (AMD EPYC).", "r²SCAN+SOC single point with band energies (13 atoms, 60 k-points, with a search for the band edges over many further k-points): 11 s on 16 vCPUs (AMD EPYC).", "Together these used 6.4 vCPU-minutes.", "Of these, the runs added for a study of the band edges with spin–orbit coupling (methods run: r²SCAN+SOC) used 2.9 vCPU-minutes.", "A calculation may also rest on runs that weren't added for it."]}}